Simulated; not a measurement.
{"material": "amorphous Hf₅₉Al₃₄Ti₇ oxide", "family": "amorphous high-κ oxides", "design": {"base": "Hf", "second": "Al", "second_percent": 34, "third": "Ti", "third_percent": 7, "fourth": null, "fourth_percent": 0, "nitrogen": 0}, "nominal_atomic_percent": {"Al": 12.01, "Hf": 20.85, "O": 64.66, "Ti": 2.47}, "method": "One cell of this glass, which learned potentials quenched from the melt and DFT then relaxed. One cell's values scatter about the glass's. Springs kept the hot anions from pairing. So fast a quench leaves more disorder than a real glass has, and the composition may really crystallise or unmix. VASP then calculated the cells in r²SCAN+rVV10 at one k-point, without spin. A cell counts as relaxed if no force is over 0.15 eV/Å. A learned potential proposes how the ions follow a strain or a field, and directions in which it slides are pinned. That can leave one cell's modulus a fifth too high. The moduli are Voigt's averages, an upper bound. Neighbours are counted within 1.32 times the cation's usual distance to its three nearest anions, and their means are over the cations. The mean bond length averages each kind of bond's median. The formation energy is from the elements' crystals and molecules, whose runs had their own cutoff and k-meshes, with no correction. The electrons' responses are plain r²SCAN's. The spectrum is of independent electrons on a finer mesh, with the empty bands raised by HSE06's shift. Tauc's line is fitted where α is 30,000 to 200,000 per cm, and no gap is given where it ends well below the cells' lowest transitions. The index is at 633 nm, from ε∞ in a finite field, with that spectrum's dispersion.", "check_against_measurements": {"summary": "Against measurements on dense films and bulk glasses of oxides and oxynitrides, this method's mean error, and its root-mean-square error in a change, were: density 1% low and 5% (45 cases); Young's modulus 18% low and 21% (29 cases); index 1% high and 3% (34 cases); dielectric constant κ 3% low and 37% (76 cases); Tauc gap 13% low and 23% (31 cases, and 1 with no value). Over amorphous materials of all sorts, they were 1% high and 2% for 50 bond lengths, and 1% high and 13% for 53 coordination numbers. No formation energy or thermal conductivity was compared.", "properties": {"density": {"bar": "met", "least_change_taken_as_resolved": "12%"}, "Young's modulus": {"bar": "missed, with an error in a change of 21% (23% among films), against a bar of 11% and 64% for predicting no change", "least_change_taken_as_resolved": "26%"}, "refractive index": {"bar": "missed, with an error in a change of 4.1% among films, against a bar of 3.5% and 19% for predicting no change", "least_change_taken_as_resolved": "7%"}, "dielectric constant κ": {"bar": "missed, with an error in a change of 37% (45% among films), against a bar of 15% and 90% for predicting no change", "least_change_taken_as_resolved": "57%"}, "Tauc gap": {"bar": "missed, with an error in a change of 23%, against a bar of 9% and 39% for predicting no change", "least_change_taken_as_resolved": "26%"}, "mean bond length": {"bar": "missed, with an error in a change of 2.7% among films, against a bar of 2% and 22% for predicting no change", "least_change_taken_as_resolved": "4%"}, "mean coordination number": {"bar": "missed, with an error in a change of 13% (15% among films), against a bar of 10% and 69% for predicting no change", "least_change_taken_as_resolved": "17%"}}}, "atoms_in_the_cell": {"Al": 12, "Hf": 21, "O": 64, "Ti": 2}, "density_g_per_cm3": 7.28, "youngs_modulus_gpa": 132.89, "mean_coordination": 5.6, "mean_bond_length_angstrom": 1.998, "formation_energy_ev_per_atom": -3.526, "static_dielectric_constant": 14.853, "refractive_index": 1.981, "tauc_gap_ev": 4.454, "bulk_modulus_gpa": 121.421, "shear_modulus_gpa": 50.429, "electronic_dielectric_constant": 3.82, "hse06_gap_between_levels_at_gamma_ev": 4.475, "failures": [], "structure_from_the_learned_potential": {"cubic_cell_side_angstrom": 10.587, "positions_angstrom": {"Al": [[3.912, 5.879, 1.879], [2.568, 7.922, 9.92], [3.993, 1.59, 1.62], [4.737, 1.425, 6.933], [6.43, 6.186, 6.728], [7.125, 5.245, 0.992], [1.849, 0.018, 10.552], [1.212, 10.28, 7.856], [9.553, 9.481, 6.026], [8.457, 7.0, 4.65], [8.649, 10.215, 8.945], [2.417, 8.973, 2.432]], "Hf": [[5.856, 1.656, 4.231], [4.838, 6.396, 9.216], [1.938, 3.097, 2.998], [6.121, 5.314, 3.796], [2.722, 3.209, 9.522], [4.705, 10.525, 9.381], [0.61, 3.646, 6.703], [10.341, 1.877, 9.894], [1.353, 7.054, 7.284], [8.376, 1.962, 6.508], [5.905, 8.784, 3.23], [10.088, 0.134, 2.752], [10.308, 4.78, 0.777], [5.895, 3.286, 8.849], [9.105, 3.121, 3.451], [6.437, 9.457, 6.626], [10.157, 7.895, 0.326], [6.774, 8.459, 10.328], [3.698, 4.265, 5.836], [2.583, 0.06, 4.847], [7.347, 1.992, 0.848]], "O": [[2.239, 7.508, 3.393], [8.699, 8.567, 9.669], [1.346, 10.02, 3.342], [5.354, 8.364, 5.293], [0.374, 8.842, 6.93], [6.366, 6.554, 0.007], [2.974, 2.943, 1.037], [10.146, 6.708, 4.271], [6.452, 1.047, 6.401], [0.517, 0.762, 0.904], [7.603, 2.912, 7.941], [10.454, 10.468, 9.013], [5.489, 5.058, 1.846], [6.156, 5.221, 8.149], [1.965, 3.484, 5.006], [10.139, 2.371, 7.832], [4.668, 6.851, 3.262], [4.978, 5.888, 5.659], [2.773, 8.806, 5.698], [3.066, 1.459, 3.132], [6.552, 10.347, 4.233], [6.183, 7.643, 7.717], [9.606, 9.045, 1.78], [2.601, 5.048, 2.765], [3.425, 6.652, 0.381], [7.54, 5.696, 5.447], [6.977, 3.79, 10.583], [6.74, 9.949, 8.867], [9.641, 10.563, 4.701], [1.785, 8.89, 0.767], [5.669, 1.764, 2.189], [6.505, 9.373, 1.401], [8.585, 10.494, 7.164], [4.894, 3.707, 4.216], [2.465, 3.854, 7.555], [7.471, 2.705, 4.718], [4.645, 10.238, 7.378], [8.25, 8.327, 5.794], [4.736, 8.526, 9.863], [8.502, 0.944, 10.138], [2.492, 6.152, 5.714], [9.729, 3.213, 5.388], [4.144, 1.265, 5.304], [0.876, 7.391, 9.378], [5.877, 1.49, 10.163], [0.182, 5.506, 7.15], [8.389, 1.411, 2.552], [3.118, 7.004, 8.334], [1.623, 0.663, 6.453], [8.867, 6.092, 0.452], [0.812, 3.879, 9.962], [0.597, 6.548, 1.514], [7.799, 4.529, 2.621], [2.449, 9.642, 9.043], [9.328, 3.055, 0.785], [3.946, 9.444, 3.172], [7.253, 7.192, 3.352], [3.548, 0.297, 0.525], [0.271, 2.023, 3.227], [4.314, 4.447, 9.632], [5.034, 3.228, 6.869], [0.125, 4.412, 2.749], [1.721, 1.456, 9.383], [4.127, 1.853, 8.599]], "Ti": [[0.975, 6.195, 3.268], [3.674, 7.453, 4.921]]}}, "structure_relaxed_by_dft": {"cubic_cell_side_angstrom": 10.58, "positions_angstrom": {"Al": [[3.908, 5.878, 1.872], [2.602, 7.929, 9.897], [3.992, 1.58, 1.626], [4.733, 1.411, 6.927], [6.44, 6.181, 6.726], [7.12, 5.245, 0.982], [1.841, 0.016, 10.546], [1.208, 10.294, 7.869], [9.543, 9.489, 6.027], [8.452, 7.004, 4.64], [8.636, 10.2, 8.958], [2.404, 8.973, 2.431]], "Hf": [[5.846, 1.667, 4.237], [4.83, 6.37, 9.196], [1.94, 3.098, 2.99], [6.118, 5.31, 3.794], [2.718, 3.199, 9.515], [4.698, 10.518, 9.378], [0.619, 3.635, 6.691], [10.324, 1.877, 9.896], [1.357, 7.07, 7.271], [8.389, 1.953, 6.503], [5.895, 8.784, 3.227], [10.072, 0.146, 2.759], [10.291, 4.777, 0.776], [5.901, 3.273, 8.836], [9.102, 3.119, 3.454], [6.431, 9.454, 6.626], [10.169, 7.897, 0.308], [6.754, 8.443, 10.309], [3.7, 4.262, 5.839], [2.569, 0.064, 4.851], [7.334, 1.992, 0.856]], "O": [[2.239, 7.503, 3.379], [8.679, 8.552, 9.676], [1.333, 10.011, 3.348], [5.346, 8.357, 5.29], [0.368, 8.856, 6.93], [6.35, 6.541, 0.0], [2.977, 2.933, 1.036], [10.14, 6.719, 4.256], [6.45, 1.046, 6.405], [0.523, 0.776, 0.913], [7.615, 2.908, 7.938], [10.446, 10.439, 9.045], [5.491, 5.067, 1.849], [6.15, 5.204, 8.131], [1.97, 3.481, 5.003], [10.148, 2.352, 7.826], [4.659, 6.847, 3.261], [4.991, 5.881, 5.66], [2.747, 8.791, 5.691], [3.062, 1.454, 3.136], [6.539, 10.342, 4.232], [6.188, 7.637, 7.721], [9.62, 9.049, 1.768], [2.597, 5.049, 2.757], [3.42, 6.63, 0.365], [7.544, 5.695, 5.434], [6.972, 3.787, 10.573], [6.725, 9.943, 8.864], [9.614, 0.022, 4.721], [1.784, 8.881, 0.76], [5.664, 1.762, 2.197], [6.477, 9.374, 1.388], [8.579, 10.48, 7.181], [4.879, 3.703, 4.206], [2.471, 3.843, 7.555], [7.47, 2.7, 4.718], [4.637, 10.223, 7.37], [8.239, 8.336, 5.778], [4.704, 8.507, 9.852], [8.486, 0.949, 10.131], [2.505, 6.141, 5.713], [9.73, 3.204, 5.388], [4.14, 1.244, 5.303], [0.895, 7.399, 9.352], [5.862, 1.487, 10.168], [0.204, 5.508, 7.126], [8.385, 1.409, 2.549], [3.126, 6.993, 8.303], [1.61, 0.679, 6.456], [8.852, 6.094, 0.455], [0.815, 3.874, 9.966], [0.601, 6.537, 1.497], [7.796, 4.526, 2.614], [2.455, 9.638, 9.033], [9.311, 3.054, 0.796], [3.936, 9.438, 3.171], [7.242, 7.195, 3.346], [3.539, 0.292, 0.53], [0.274, 2.025, 3.232], [4.316, 4.425, 9.622], [5.036, 3.21, 6.853], [0.126, 4.413, 2.749], [1.716, 1.441, 9.364], [4.129, 1.844, 8.586]], "Ti": [[0.976, 6.194, 3.255], [3.677, 7.445, 4.922]]}}, "run_times": ["melt and quench on the learned potential PET-MAD-S 1.6 (with VASP's single points, to correct its pressure), 6 runs (99 to 102 atoms): 5,761 to 7,448 s each on 4 vCPUs (AMD EPYC).", "r²SCAN+rVV10 relaxation in VASP, 6 runs (99 to 102 atoms): 342 to 1,241 s each on 16 vCPUs (AMD EPYC).", "r²SCAN response to a field in VASP, 4 runs (99 to 102 atoms): 901 to 1,968 s each on 16 vCPUs (AMD EPYC).", "r²SCAN+rVV10 force constants in VASP, 4 runs (99 to 102 atoms): 643 to 770 s each on 16 vCPUs (AMD EPYC, Intel Xeon).", "r²SCAN+rVV10 elastic constants in VASP, 6 runs (99 to 102 atoms): 776 to 1,648 s each on 16 vCPUs (AMD EPYC, Intel Xeon).", "HSE06 levels in VASP, 4 runs (99 to 102 atoms): 132 to 260 s each on 16 vCPUs (AMD EPYC, Intel Xeon).", "r²SCAN optical spectrum in VASP, 4 runs (99 to 102 atoms): 595 to 1,193 s each on 16 vCPUs (AMD EPYC, Intel Xeon)."]}